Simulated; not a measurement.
{"formula": "Ca4RhBi", "space_group": "C2/c", "property": "plasma frequency and Fermi velocity", "method": {"name": "r²SCAN", "program": "The DFT code and BoltzTraP2 26.3.1", "known_error": "In our tests on 28 metals, its plasma frequencies missed the measured ones by 13% in the median and were mostly too high, most of all in the magnets Fe and FeSn, at 1.7 and 2.6 times the measured."}, "notes": ["BoltzTraP2 interpolated the bands from 1256 irreducible k-points. The sums over the Fermi surface are at 300 K, without spin–orbit coupling. The plasma frequency is Drude's, unscreened. All electrons are taken to have one mean free path λ, which isn't calculated. Correlations that make electrons heavier are left out.", "These are the figures of the magnetic order that is given, and can change much with that order."], "caution": "The crystal's structure or ground state is in some doubt; see the notes after the results.", "structure": {"cell": {"a": 9.446, "b": 14.04, "c": 6.402, "beta": 118.51}, "sites": [["Ca", "8f", 0.1132, 0.1678, 0.0774], ["Ca", "8f", 0.2236, 0.4392, 0.3125], ["Rh", "4e", 0, 0.0014, 0.25], ["Bi", "4e", 0, 0.6338, 0.25]], "relaxed_in": "r²SCAN", "starting_structure": "a calculated one from the Alexandria database"}, "values": {"plasma_frequency_eV": 1.85, "rms_fermi_velocity_1e5_m_per_s": 3.27, "resistivity_times_mean_free_path_1e-16_ohm_m2": 49.8, "lowest_plasma_frequency_eV": 1.43, "highest_plasma_frequency_eV": 2.16, "resistivity_times_mean_free_path_along_best_axis_1e-16_ohm_m2": 37.4, "resistivity_times_mean_free_path_along_worst_axis_1e-16_ohm_m2": 78.4, "spin_polarisation_of_current_percent": 25}, "ground_state": {"method": "r²SCAN", "program": "dft", "energy_above_hull_meV_per_atom": 41, "magnetic_order": "ferromagnetic", "kind_of_order_is_decided_in_this_method": false}, "notes_on_the_results": {"notes": ["The plasma frequency is 2.16 eV at 4° from c, 1.89 at 4° from the normal to the bc plane and 1.43 along b, with a root mean square of 1.85.", "The resistivity times λ is 37.4 × 10⁻¹⁶ Ω m² along c, 48.3 normal to the bc plane and 78.4 along b, with a harmonic mean of 49.8.", "The mean plasma frequency is 1.46 eV for the majority spin and 1.13 eV for the minority spin, which add in squares. In these sums the two spins have 0.19 and 0.19 states per eV and atom, with root-mean-square velocities of 3.66 and 2.83 × 10⁵ m/s. With one relaxation time, the current's spin polarisation is 25%, in favour of the majority spin.", "The remaining notes are on the crystal's structure and ground state.", "The magnetic order is undecided, since a rougher run with opposed spins, which are slight within the atomic spheres, ended near or below parallel spins and wasn't followed up. DFT often gives a metal weak moments that the real one lacks, so this one's may not be real."]}, "run_times": {"this_property": ["r²SCAN single point with band energies, 8 runs (12 atoms, 288 k-points, spin-polarised): from 60 s (bands at 63 k-points) to 1.9 min (bands at 628 k-points) on 16 vCPUs (AMD EPYC), summing to 11 min.", "BoltzTraP2, band interpolation and Boltzmann transport, 4 runs (12 atoms): from 3 s (9 bands, 63 irreducible k-points) to 9 s (10 bands, 1,256 irreducible k-points) on 4 vCPUs (AMD EPYC), summing to 20 s.", "Together these used 3.1 vCPU-hours."]}}